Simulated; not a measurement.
{"formula": "CuAg4Ga2", "space_group": "Cmmm", "property": "plasma frequency and Fermi velocity", "method": {"name": "r²SCAN", "program": "The DFT code and BoltzTraP2 26.3.1", "known_error": "In our tests on 28 metals, its plasma frequencies missed the measured ones by 13% in the median and were mostly too high, most of all in the magnets Fe and FeSn, at 1.7 and 2.6 times the measured."}, "notes": ["BoltzTraP2 interpolated the bands from 728 irreducible k-points. The sums over the Fermi surface are at 300 K, without spin–orbit coupling. The plasma frequency is Drude's, unscreened. All electrons are taken to have one mean free path λ, which isn't calculated. Correlations that make electrons heavier are left out."], "values": {"plasma_frequency_eV": 6.51, "rms_fermi_velocity_1e5_m_per_s": 9.9, "resistivity_times_mean_free_path_1e-16_ohm_m2": 12.1, "lowest_plasma_frequency_eV": 4.61, "highest_plasma_frequency_eV": 7.74, "resistivity_times_mean_free_path_along_best_axis_1e-16_ohm_m2": 8.92, "resistivity_times_mean_free_path_along_worst_axis_1e-16_ohm_m2": 21.8}, "structure": {"cell": {"a": 7.349, "b": 7.689, "c": 4.177}, "sites": [["Cu", "2a", 0, 0, 0], ["Ag", "4e", 0.25, 0.25, 0], ["Ag", "4h", 0.3113, 0, 0.5], ["Ga", "4j", 0, 0.1942, 0.5]], "relaxed_in": "r²SCAN", "starting_structure": "a calculated one from the Alexandria database"}, "ground_state": {"method": "r²SCAN", "program": "dft", "energy_above_hull_meV_per_atom": 89, "magnetic_order": "none"}, "notes_on_the_results": {"notes": ["The plasma frequency is 7.74 eV along c, 6.77 along b and 4.61 along a, with a root mean square of 6.51. On their own k-mesh, these sums have 0.28 states per eV and atom at the Fermi level.", "The resistivity times λ is 8.92 × 10⁻¹⁶ Ω m² along c, 11.2 along b and 21.8 along a, with a harmonic mean of 12.1."]}, "run_times": {"this_property": ["r²SCAN single point with band energies (7 atoms, 360 k-points, bands at 124 k-points): 18 s on 4 vCPUs (AMD EPYC).", "r²SCAN single point with band energies, 4 runs (7 atoms, 360 k-points): from 9 s (bands at 300 k-points) to 16 s (bands at 728 k-points) on 16 vCPUs (AMD EPYC), summing to 50 s.", "BoltzTraP2, band interpolation and Boltzmann transport, 3 runs (7 atoms, 4 bands): from 12 s (124 irreducible k-points) to 13 s (300 irreducible k-points) on 4 vCPUs (AMD EPYC), summing to 37 s.", "Together these used 17 vCPU-minutes."]}}